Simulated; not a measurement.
{"material": "RuAl(110) on Mo₂B(101) (CuAl₂ structure)", "family": "metal films on borides", "design": {"metal": "RuAl(110)", "substrate": "Mo2B(101)"}, "interface": "RuAl(110) on Mo₂B(101) (CuAl₂ structure)", "metal_structure": "caesium chloride", "model": "A clean film on a clean face, at 0 K. It is strained to a common cell with at least six of its atoms to a layer, and never to a smaller one or a multiple of that, even where the two lattices match, so it usually meets the face at many different sites. The work of adhesion is the work to part them, or twice the metal's surface energy if that is less. The contact angle follows from it by the Young–Dupré equation.", "method": "r²SCAN+rVV10 with PAW at 450 eV, in the DFT code. The learned potential PET-MAD searched for the face's reconstruction and the film's placing, and DFT relaxed the lowest that it found, with the ceramic's lower half held and the film's outer layers rigid. There is no dipole correction. Each material's crystal and surface energy, and an insulator's band edges, were calculated once beforehand, and aren't among this design's timed runs.", "check_against_measurements": {"summary": "The work of adhesion was compared with published wetting, mostly read at second hand (Samsonov 1973, Passerone 2006 and 2007, and others). Nearly all is of liquid drops, whose works were divided by 0.78, the median ratio of the liquids' measured tensions to the calculated surface energies. On 18 pairs, changes were 1.21 J/m² off, against 1.36 for predicting none. All 18 were calculated to wet fully, though 13 were measured at over 90°, perhaps on oxidised faces. Each value is then twice the metal's surface energy, whatever the substrate. With one disputed pair, Cu on TiB₂, the method is no better than predicting no change. The height is unchecked. Those pairs are all on TiB₂, ZrB₂ and HfB₂, so the other borides are unchecked, as are films of Sb, Bi and compounds.", "properties": {"work of adhesion": {"bar": "missed, with an error in a change of 1.21 J/m² where at most 0.45 was allowed, and 55% of signs right where 80% were needed", "least_change_taken_as_resolved": "1.3 J/m²"}}}, "warnings": ["The film is perfectly ordered, and none of its elements is let gather at a face. Its contact angle is only formal."], "work_of_adhesion_J_per_m2": 4.61, "work_to_part_J_per_m2": 4.61, "work_to_part_before_sides_relax_J_per_m2": 5.05, "work_to_part_by_PET_MAD_J_per_m2": 3.92, "given_back_as_sides_relax_J_per_m2": {"film": 0.24, "ceramic": 0.21}, "contact_angle_degrees": 45, "metal_surface_energy_J_per_m2": 2.7, "ceramic_surface_energy_mean_of_both_faces_J_per_m2": 3.54, "first_layer_above_highest_ceramic_atom_angstrom": 1.88, "first_layer_to_nearest_ceramic_atom": {"Al–Mo": {"least_angstrom": 2.69, "mean_angstrom": 2.81, "film_atoms": 8, "film_atoms_near_the_least": 8, "near_means_within_angstrom": 0.35}, "Al–B": {"least_angstrom": 2.41, "mean_angstrom": 2.83, "film_atoms": 8, "film_atoms_near_the_least": 4, "near_means_within_angstrom": 0.35}, "Ru–Mo": {"least_angstrom": 2.28, "mean_angstrom": 2.47, "film_atoms": 8, "film_atoms_near_the_least": 7, "near_means_within_angstrom": 0.35}, "Ru–B": {"least_angstrom": 2.23, "mean_angstrom": 2.58, "film_atoms": 8, "film_atoms_near_the_least": 6, "near_means_within_angstrom": 0.35}}, "in_the_top_angstrom_of_a_cell_of_the_bare_face": "2 Mo and 1 B", "area_angstrom2": 100.7, "film_principal_strains": [0.0473, -0.0412], "angle_as_laid_between_film_shortest_in_plane_bond_and_face_shortest_repeat_degrees": 18.2, "k_mesh": [4, 2, 1], "crystals": ["Mo₂B is indexed in I4/mcm, with a = 5.530 Å, c = 4.740 Å, as DFT relaxed it. It started from the Crystallography Open Database's entry 1511240, which PET-MAD relaxed first.", "RuAl is indexed in Pm-3m, with a = 2.977 Å, as DFT relaxed it. It started from the Crystallography Open Database's entry 1527371, which PET-MAD relaxed first."], "structure_relaxed_by_PET_MAD": {"cell_angstrom": [[-5.801, 4.404, 0.0], [-5.46, -13.213, 0.0], [0.0, 0.0, 28.746]], "elements": ["Mo", "Mo", "Mo", "Mo", "Mo", "B", "B", "B", "B", "B", "Mo", "Mo", "Mo", "Mo", "Mo", "Mo", "Mo", "Mo", "Mo", "Mo", "B", "B", "B", "B", "B", "Mo", "Mo", "Mo", "Mo", "Mo", "Mo", "Mo", "Mo", "Mo", "Mo", "B", "B", "B", "B", "B", "Mo", "Mo", "Mo", "Mo", "Mo", "Mo", "Mo", "Mo", "Mo", "Mo", "B", "B", "B", "B", "B", "Mo", "Mo", "Mo", "Mo", "Mo", "Mo", "Mo", "Mo", "Mo", "Mo", "B", "B", "B", "B", "B", "Mo", "Mo", "Mo", "Mo", "Mo", "Mo", "Mo", "Mo", "Mo", "Mo", "B", "B", "B", "B", "B", "Mo", "Mo", "Mo", "Mo", "Mo", "Al", "Al", "Al", "Al", "Al", "Al", "Al", "Al", "Ru", "Ru", "Ru", "Ru", "Ru", "Ru", "Ru", "Ru", "Al", "Al", "Al", "Al", "Al", "Al", "Al", "Al", "Ru", "Ru", "Ru", "Ru", "Ru", "Ru", "Ru", "Ru", "Al", "Al", "Al", "Al", "Al", "Al", "Al", "Al", "Ru", "Ru", "Ru", "Ru", "Ru", "Ru", "Ru", "Ru", "Al", "Al", "Al", "Al", "Al", "Al", "Al", "Al", "Ru", "Ru", "Ru", "Ru", "Ru", "Ru", "Ru", "Ru"], "positions_angstrom": [[-6.365, -4.291, 5.5], [-1.792, -4.291, 5.5], [-3.021, 0.114, 5.5], [-9.709, -8.695, 5.5], [-5.136, -8.695, 5.5], [-5.353, -6.369, 5.777], [-6.581, -1.965, 5.777], [-2.009, -1.965, 5.777], [-3.237, 2.44, 5.777], [-9.925, -6.369, 5.777], [-2.966, -6.995, 5.97], [-4.194, -2.59, 5.97], [-5.422, 1.814, 5.97], [-6.31, -11.399, 5.97], [-7.538, -6.995, 5.97], [-4.111, -4.936, 7.101], [-5.339, -0.532, 7.101], [-0.766, -0.532, 7.101], [-7.455, -9.341, 7.101], [-8.683, -4.936, 7.101], [-6.345, -5.609, 7.365], [-7.573, -1.204, 7.365], [-3.001, -1.204, 7.365], [-4.229, 3.2, 7.365], [-5.117, -10.013, 7.365], [-5.263, -7.624, 7.744], [-6.491, -3.22, 7.744], [-1.918, -3.22, 7.744], [-3.147, 1.185, 7.744], [-9.835, -7.624, 7.744], [-2.985, -6.959, 8.937], [-4.213, -2.554, 8.937], [-5.441, 1.85, 8.937], [-6.329, -11.363, 8.937], [-7.557, -6.959, 8.937], [-7.643, -4.612, 9.232], [-3.071, -4.612, 9.232], [-4.299, -0.208, 9.232], [-5.528, 4.197, 9.232], [-6.415, -9.016, 9.232], [-5.357, -5.171, 9.521], [-6.585, -0.766, 9.521], [-2.013, -0.766, 9.521], [-8.701, -9.575, 9.521], [-4.129, -9.575, 9.521], [-5.396, -7.51, 10.735], [-6.626, -3.123, 10.739], [-2.057, -3.118, 10.742], [-3.285, 1.291, 10.735], [-9.943, -7.522, 10.775], [-8.935, -3.622, 11.123], [-4.378, -3.625, 11.166], [-5.604, 0.778, 11.142], [-1.021, 0.771, 11.131], [-7.677, -8.058, 11.11], [-3.15, -5.684, 11.321], [-4.361, -1.28, 11.313], [-5.59, 3.119, 11.331], [-6.485, -10.103, 11.322], [-7.714, -5.702, 11.341], [-5.444, -5.155, 12.621], [-6.678, -0.769, 12.546], [-2.113, -0.765, 12.556], [-8.779, -9.537, 12.599], [-4.242, -9.547, 12.511], [-4.204, -7.212, 12.697], [-5.394, -2.812, 12.666], [-6.646, 1.576, 12.708], [-7.54, -11.618, 12.678], [-8.841, -7.15, 12.879], [-6.536, -7.687, 13.206], [-7.778, -3.31, 13.19], [-3.166, -3.311, 13.212], [-4.416, 1.097, 13.188], [-5.333, -12.167, 13.205], [-3.384, -5.703, 14.374], [-4.498, -1.274, 14.335], [-5.816, 3.087, 14.388], [-6.608, -10.114, 14.348], [-7.824, -5.641, 14.378], [-5.606, -6.138, 14.957], [-6.926, -1.777, 14.75], [-2.237, -1.757, 14.84], [-9.005, -10.617, 14.791], [-10.049, -6.257, 14.605], [-4.378, -8.279, 14.789], [-5.62, -3.672, 14.818], [-6.801, 0.473, 14.834], [-2.257, 0.622, 14.791], [-8.89, -8.33, 14.958], [-7.761, -3.548, 16.734], [-6.979, -6.321, 16.904], [-13.807, -13.988, 16.951], [-10.323, -10.109, 16.912], [-11.971, -4.627, 16.934], [-9.722, -12.883, 16.841], [-11.241, -7.449, 16.628], [-14.765, -11.314, 16.788], [-10.216, -2.654, 16.888], [-9.476, -5.533, 16.719], [-5.129, -4.53, 16.95], [-12.98, -9.398, 16.865], [-8.693, -8.182, 17.234], [-12.172, -11.896, 17.003], [-7.881, -10.926, 16.748], [-11.378, -14.854, 16.716], [-9.836, -4.11, 18.99], [-9.068, -6.745, 19.133], [-10.57, -1.36, 19.129], [-12.567, -10.662, 19.137], [-8.263, -9.673, 19.112], [-11.792, -13.475, 19.007], [-13.349, -7.947, 18.991], [-11.015, -16.193, 19.0], [-8.066, -2.195, 18.984], [-7.297, -4.894, 18.972], [-14.306, -12.61, 18.994], [-10.837, -8.743, 18.979], [-6.524, -7.667, 19.02], [-10.04, -11.532, 18.998], [-11.57, -6.052, 18.975], [-9.277, -14.278, 18.974], [-7.694, -3.541, 21.141], [-6.927, -6.294, 21.141], [-13.922, -14.002, 21.141], [-10.424, -10.148, 21.141], [-11.96, -4.642, 21.141], [-9.657, -12.9, 21.141], [-11.192, -7.395, 21.141], [-14.69, -11.249, 21.141], [-10.211, -2.715, 21.141], [-9.443, -5.468, 21.141], [-5.178, -4.367, 21.141], [-12.941, -9.322, 21.141], [-8.676, -8.221, 21.141], [-12.173, -12.074, 21.141], [-7.908, -10.973, 21.141], [-11.406, -14.827, 21.141], [-9.827, -4.092, 23.246], [-9.059, -6.844, 23.246], [-10.595, -1.339, 23.246], [-12.557, -10.698, 23.246], [-8.292, -9.597, 23.246], [-11.789, -13.451, 23.246], [-13.325, -7.946, 23.246], [-11.022, -16.204, 23.246], [-8.078, -2.165, 23.246], [-7.311, -4.917, 23.246], [-14.306, -12.625, 23.246], [-10.808, -8.771, 23.246], [-6.543, -7.67, 23.246], [-10.04, -11.524, 23.246], [-11.576, -6.018, 23.246], [-9.273, -14.277, 23.246]]}, "structure_relaxed_by_DFT": {"cell_angstrom": [[-5.801, 4.404, 0.0], [-5.46, -13.213, 0.0], [0.0, 0.0, 28.746]], "elements": ["Mo", "Mo", "Mo", "Mo", "Mo", "B", "B", "B", "B", "B", "Mo", "Mo", "Mo", "Mo", "Mo", "Mo", "Mo", "Mo", "Mo", "Mo", "B", "B", "B", "B", "B", "Mo", "Mo", "Mo", "Mo", "Mo", "Mo", "Mo", "Mo", "Mo", "Mo", "B", "B", "B", "B", "B", "Mo", "Mo", "Mo", "Mo", "Mo", "Mo", "Mo", "Mo", "Mo", "Mo", "B", "B", "B", "B", "B", "Mo", "Mo", "Mo", "Mo", "Mo", "Mo", "Mo", "Mo", "Mo", "Mo", "B", "B", "B", "B", "B", "Mo", "Mo", "Mo", "Mo", "Mo", "Mo", "Mo", "Mo", "Mo", "Mo", "B", "B", "B", "B", "B", "Mo", "Mo", "Mo", "Mo", "Mo", "Al", "Al", "Al", "Al", "Al", "Al", "Al", "Al", "Ru", "Ru", "Ru", "Ru", "Ru", "Ru", "Ru", "Ru", "Al", "Al", "Al", "Al", "Al", "Al", "Al", "Al", "Ru", "Ru", "Ru", "Ru", "Ru", "Ru", "Ru", "Ru", "Al", "Al", "Al", "Al", "Al", "Al", "Al", "Al", "Ru", "Ru", "Ru", "Ru", "Ru", "Ru", "Ru", "Ru", "Al", "Al", "Al", "Al", "Al", "Al", "Al", "Al", "Ru", "Ru", "Ru", "Ru", "Ru", "Ru", "Ru", "Ru"], "positions_angstrom": [[-6.365, -4.291, 5.5], [-1.792, -4.291, 5.5], [-3.021, 0.114, 5.5], [-9.709, -8.695, 5.5], [-5.136, -8.695, 5.5], [-5.353, -6.369, 5.777], [-6.581, -1.965, 5.777], [-2.009, -1.965, 5.777], [-3.237, 2.44, 5.777], [-9.925, -6.369, 5.777], [-2.966, -6.995, 5.97], [-4.194, -2.59, 5.97], [-5.422, 1.814, 5.97], [-6.31, -11.399, 5.97], [-7.538, -6.995, 5.97], [-4.111, -4.936, 7.101], [-5.339, -0.532, 7.101], [-0.766, -0.532, 7.101], [-7.455, -9.341, 7.101], [-8.683, -4.936, 7.101], [-6.345, -5.609, 7.365], [-7.573, -1.204, 7.365], [-3.001, -1.204, 7.365], [-4.229, 3.2, 7.365], [-5.117, -10.013, 7.365], [-5.263, -7.624, 7.744], [-6.491, -3.22, 7.744], [-1.918, -3.22, 7.744], [-3.147, 1.185, 7.744], [-9.835, -7.624, 7.744], [-2.985, -6.959, 8.937], [-4.213, -2.554, 8.937], [-5.441, 1.85, 8.937], [-6.329, -11.363, 8.937], [-7.557, -6.959, 8.937], [-7.643, -4.612, 9.232], [-3.071, -4.612, 9.232], [-4.299, -0.208, 9.232], [-5.528, 4.197, 9.232], [-6.415, -9.016, 9.232], [-5.357, -5.171, 9.521], [-6.585, -0.766, 9.521], [-2.013, -0.766, 9.521], [-8.701, -9.575, 9.521], [-4.129, -9.575, 9.521], [-5.372, -7.526, 10.756], [-6.614, -3.133, 10.742], [-2.036, -3.138, 10.745], [-3.255, 1.282, 10.742], [-9.897, -7.528, 10.789], [-8.896, -3.647, 11.066], [-4.354, -3.64, 11.128], [-5.566, 0.757, 11.086], [-0.962, 0.735, 11.051], [-7.613, -8.096, 11.023], [-3.154, -5.702, 11.3], [-4.37, -1.302, 11.299], [-5.587, 3.094, 11.308], [-6.483, -10.141, 11.317], [-7.723, -5.738, 11.337], [-5.435, -5.146, 12.598], [-6.682, -0.746, 12.515], [-2.094, -0.743, 12.527], [-8.784, -9.498, 12.54], [-4.226, -9.53, 12.49], [-4.219, -7.195, 12.718], [-5.405, -2.801, 12.676], [-6.665, 1.599, 12.711], [-7.585, -11.568, 12.742], [-8.911, -7.098, 12.99], [-6.582, -7.714, 13.193], [-7.782, -3.304, 13.154], [-3.174, -3.312, 13.19], [-4.44, 1.083, 13.153], [-5.352, -12.18, 13.163], [-3.362, -5.706, 14.341], [-4.455, -1.268, 14.326], [-5.802, 3.077, 14.36], [-6.539, -10.111, 14.337], [-7.776, -5.611, 14.352], [-5.585, -6.165, 14.909], [-6.854, -1.797, 14.645], [-2.201, -1.803, 14.799], [-8.92, -10.653, 14.656], [-9.978, -6.306, 14.516], [-4.387, -8.31, 14.778], [-5.592, -3.709, 14.793], [-6.801, 0.458, 14.807], [-2.251, 0.567, 14.771], [-8.903, -8.408, 14.939], [-7.778, -3.593, 16.66], [-7.016, -6.384, 16.834], [-13.789, -14.011, 16.904], [-10.307, -10.152, 16.872], [-11.969, -4.653, 16.874], [-9.74, -12.913, 16.762], [-11.253, -7.512, 16.569], [-14.791, -11.373, 16.73], [-10.201, -2.671, 16.865], [-9.5, -5.583, 16.662], [-5.166, -4.599, 16.918], [-13.022, -9.462, 16.835], [-8.696, -8.226, 17.202], [-12.162, -11.929, 16.981], [-7.881, -10.957, 16.696], [-11.394, -14.896, 16.676], [-9.86, -4.157, 18.94], [-9.078, -6.776, 19.081], [-10.58, -1.402, 19.09], [-12.593, -10.699, 19.095], [-8.276, -9.724, 19.063], [-11.824, -13.525, 18.964], [-13.365, -7.98, 18.941], [-11.023, -16.223, 18.954], [-8.086, -2.251, 18.928], [-7.307, -4.923, 18.9], [-14.329, -12.649, 18.928], [-10.856, -8.777, 18.908], [-6.534, -7.706, 18.95], [-10.061, -11.581, 18.942], [-11.584, -6.099, 18.909], [-9.298, -14.305, 18.898], [-7.706, -3.578, 21.071], [-6.939, -6.33, 21.071], [-13.934, -14.038, 21.071], [-10.436, -10.184, 21.071], [-11.972, -4.679, 21.071], [-9.669, -12.937, 21.071], [-11.204, -7.432, 21.071], [-14.702, -11.286, 21.071], [-10.223, -2.752, 21.071], [-9.455, -5.505, 21.071], [-5.19, -4.404, 21.071], [-12.953, -9.358, 21.071], [-8.688, -8.257, 21.071], [-12.185, -12.111, 21.071], [-7.92, -11.01, 21.071], [-11.418, -14.864, 21.071], [-9.839, -4.128, 23.176], [-9.071, -6.881, 23.176], [-10.607, -1.376, 23.176], [-12.569, -10.735, 23.176], [-8.304, -9.634, 23.176], [-11.801, -13.488, 23.176], [-13.337, -7.982, 23.176], [-11.034, -16.24, 23.176], [-8.09, -2.201, 23.176], [-7.323, -4.954, 23.176], [-14.318, -12.662, 23.176], [-10.82, -8.808, 23.176], [-6.555, -7.707, 23.176], [-10.052, -11.561, 23.176], [-11.588, -6.055, 23.176], [-9.285, -14.313, 23.176]]}, "run_times": ["search of a film's placings with PET-MAD (154 atoms): 162 s on 16 vCPUs (AMD EPYC).", "r²SCAN+rVV10 relaxation of a slab, 5 runs (64 to 154 atoms): 55 to 1,074 s each on 16 vCPUs (AMD EPYC)."]}